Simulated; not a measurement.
{"film": "amorphous InGaZnO₄", "defect": "one H in an oxygen vacancy", "method": "Plane-wave PAW DFT in VASP 6.6.1, with the potentials In_d, Ga_d_GW, Zn, O and H, at 450 eV, in a periodic amorphous cell of about 72 metal atoms, made self-consistent at the one k-point (¼, ¼, ¼). Each run begins with a rough one in PBEsol, which in a charged cell gives a BRMIX warning, as it starts from neutral atoms. Every run is a single point at a structure that r²SCAN relaxed in our DFT code, in a cell that a learned potential had quenched. A defect's structure is a minimum from a search about one site. It needn't be the lowest there, nor its charge the stable one. The cell has one defect for about 100 O, and a uniform background cancels any charge. Its O are matched to the perfect film's by the least movement, which also names any vacant site, and a distance from the defect is from the nearest of that site and its H. r²SCAN and LAK are meta-GGAs, and HSE06 is a screened hybrid. A shift is a core electron's binding energy, as XPS sees it, less its element's mean in the perfect cell. An initial-state shift has no hole, and is that of the depth of r²SCAN's 1s level, for the metals too. A shift with the hole comes from the cost in total energy of taking an electron from one atom's O 1s, In 3d, Ga 2p or Zn 2p shell and out of the cell, while the valence electrons relax, without spin, and the atoms and the other core electrons are held. That cost less the 1s level's depth is set against its mean over eight O, or two atoms of that metal, drawn at random from the perfect cell, and the difference is added to the initial-state shift. A defect's cell is aligned with the perfect one on the levels of the half of the atoms that lie furthest from the defect. The atoms described are any hydroxyl's O, the nearest metal to any H on metal and, where electrons are trapped, the nearby metal or pair of metals whose spheres gain most s electrons in r²SCAN. Beside an H, those must also match the metals that hold the electrons in our DFT code. If that leaves no O or no metal, the most changed one is added, which is that within 4 Å whose 1s level the defect moves most, up or down. In, Ga and Zn count as bonded to O within 2.65, 2.35 and 2.5 Å, and to H within 2.45, 2.2 and 2.25, and H to O within 1.3.", "film's_making": "The film is modelled by 8 cubic, periodic and stoichiometric cells of 168 atoms, with no surface and no hydrogen of their own. A learned potential cooled each from a melt, at 10 K/ps from 1,900 to 700 K, at no pressure. r²SCAN relaxed the cells to zero pressure, though a cube keeps a shear stress of about 1 GPa, and aged them: it put a vacancy (neutral, and +2) or a proton at each O, or a hydride beside each metal atom, relaxed, undid that and relaxed again, and kept any form that was over 0.04 eV lower with no O–O or metal–metal bond. A wider search can still find lower ones. A sputtered or ALD film isn't made so, and its structure may differ.", "known_errors": "An initial-state shift can have the wrong sign beside a defect: in our first 450 or so defects, r²SCAN's hole added 0.4 to 1.0 eV at a hydroxyl, and took 0.3 to 1.0 eV from a metal with trapped electrons, 0.2 ± 0.1 from a hydride's metal and 0.1 ± 0.2 from an O beside a vacancy. Beside a charged defect that was alone, with no free carriers, the shifts would be roughly 0.2 eV higher for each positive charge and lower for each negative one, which can be 100% of them, and that isn't added. The few drawn atoms leave the zero of the shifts with a hole unsure by about 0.04 eV, or 8% of a shift of 0.5 eV. In five defects' cells, a cutoff of 600 eV or four k-points moved r²SCAN's shifts by at most 0.01 eV, or 2% of their mean size. Between gases, such shifts were within about 5% of those of PySCF with all electrons, though each metal had only two or three gases. No larger cell was tried, and no second code has repeated a film.", "lab_check": "Against hydroxyls' measured O 1s shifts in eight crystalline hydroxides and oxyhydroxides, r²SCAN's were 14% (0.16 eV) off on average, mostly too small, which passes our bar of 25%. LAK's and HSE06's were 12% off. In amorphous InGaZnO₄, ZnGa₂O₄ and ZnAl₂O₄, seven separations of O 1s from a metal's line, less the same in that metal's own oxide, were 92% (0.23 eV) off in r²SCAN, which misses that bar, though the sources themselves scatter by 0.1 to 0.3 eV. The shifts of metal–metal bonds in GaSe and InSe had the right sign and were 33% too small, but are too few for a test. No shift at a vacancy or a hydride was checked.", "series": "XPS shifts: single H atoms in oxygen vacancies in amorphous InGaZnO₄", "cell": {"name": "cell 5, site 92", "atoms_with_no_defect": "In24 Ga24 Zn24 O96", "side_Å": 12.84, "film's_density_g/cm³": 5.84}, "charge": "+1", "hydrogen_is": "H on metal", "metals_about_the_vacant_site_in_the_perfect_film": "In3Ga", "atoms_within_4_Å_of_the_defect_or_described_below,_by_their_numbers_in_this_cell,_xyz_in_Å": "the vacant site: -0.16 0.01 -0.11; H 167: 0.00 0.00 0.00; In 12: 0.10 1.38 1.40; In 4: -1.73 -1.22 0.77; Ga 32: 1.08 -1.11 -1.62; In 23: -1.39 1.26 -1.66; O 76: -0.16 -0.14 -2.63; O 152: -2.77 0.29 -0.42; O 105: -1.31 2.47 0.11; O 117: 2.44 0.14 -1.36; O 165: -1.77 0.56 2.14; O 77: 0.69 -2.66 -0.72; O 135: -0.10 -2.09 1.94; O 154: 2.04 2.23 0.62; O 142: 1.09 0.25 2.99; Ga 47: 2.27 1.99 -1.26; O 85: -2.35 -2.41 -0.93; O 146: 0.66 2.73 -1.92; Zn 58: -3.00 1.83 1.21; Zn 53: 1.45 -3.21 1.13; Ga 31: 0.11 -1.32 3.58", "atoms": [{"line": "O 1s of atom 76", "is": "the most changed O within 4 Å", "neighbours_(and_how_many_O_each_metal_has)": "Ga at 1.87 Å (4 O), Ga at 1.87 Å (4 O), In at 2.11 Å (5 O)", "from_the_defect_Å": 2.53, "in_the_perfect_film": "Ga at 1.83 Å (4 O), Ga at 1.89 Å (4 O), In at 2.16 Å (6 O)", "moved_from_there_Å": 0.13, "initial-state_shift_in_r²SCAN_eV": 0.85, "of_which_the_change_from_the_perfect_film_eV": 0.41, "shift_with_the_hole_eV": {"r²SCAN": 0.89, "LAK": 0.93, "HSE06": 0.96}}, {"line": "In 3d of atom 12", "is": "the nearest metal to an H on metal", "neighbours": "O at 2.13, 2.17, 2.19, 2.20 and 2.26 Å; H at 1.97 Å; nearest metal Zn at 3.14 Å", "from_the_defect_Å": 1.97, "in_the_perfect_film": "O at 2.11, 2.11, 2.17, 2.20, 2.21 and 2.28 Å; nearest metal Zn at 3.13 Å", "moved_from_there_Å": 0.09, "initial-state_shift_in_r²SCAN_eV": 0.26, "of_which_the_change_from_the_perfect_film_eV": 0.38, "shift_with_the_hole_eV": {"r²SCAN": 0.07, "LAK": 0.09, "HSE06": 0.07}}], "other_atoms_within_4_Å": {"columns": "the atom (and its neighbours), its distance from the defect in Å, its initial-state shift in r²SCAN, and the change in that from the perfect film, in eV", "rows": ["In 4 (5 O and 1 H, was 6 O) 2.18 0.14 0.37", "Ga 32 (4 O) 2.24 0.62 0.30", "In 23 (5 O, was 6 O) 2.34 0.74 0.33", "O 152 (In3Zn) 2.65 -0.25 0.26", "O 105 (In3Zn) 2.73 0.39 0.27", "O 117 (Ga2Zn) 2.79 0.34 -0.17", "O 165 (In2Zn2) 2.82 -0.39 0.17", "O 77 (GaZn3) 2.84 0.33 -0.13", "O 135 (InGaZn) 2.85 -0.21 0.13", "O 154 (InGa2) 3.09 0.36 0.11", "O 142 (In2GaZn) 3.19 0.75 0.07", "Ga 47 (4 O) 3.27 0.02 -0.06", "O 85 (InGaZn2) 3.37 0.06 0.03", "O 146 (In3Ga) 3.37 0.54 0.08", "Zn 58 (5 O) 3.63 0.10 0.17", "Zn 53 (5 O) 3.70 0.19 -0.07", "Ga 31 (4 O) 3.82 -0.09 0.00"]}, "initial-state_shifts_in_r²SCAN_of_the_cell's_95_O": {"mean_change_from_the_perfect_film_of_the_11_within_4_Å_eV": 0.11, "greatest_eV": {"here": 0.85, "at_the_same_sites_in_the_perfect_film": 0.68}, "number_over_+0.8_eV": {"here": 1, "at_the_same_sites_in_the_perfect_film": 0}}, "rough_addition_to_the_shifts_beside_the_defect_if_it_were_alone,_with_no_background_or_free_carriers,_as_a_point_charge_in_the_film's_calculated_static_permittivity_eV": 0.2, "mean_seconds_for_one_hole_on_16_vCPUs,_with_the_last_two_starting_from_r²SCAN's_orbitals": {"the start in PBEsol": 300, "r²SCAN": 450, "LAK": 470, "HSE06": 3354}, "run_times": ["r²SCAN ground state, with core levels and field gradients, in VASP, 2 runs (168 atoms): 502 to 1,057 s each on 16 vCPUs (AMD EPYC).", "single points with a core hole in r²SCAN, then LAK, then HSE06, in VASP, 2 runs (168 atoms): 4,443 to 4,708 s each on 16 vCPUs (AMD EPYC).", "LAK ground state, with core levels and field gradients, in VASP (168 atoms): 1,342 s on 16 vCPUs (AMD EPYC).", "HSE06 ground state, with core levels and field gradients, in VASP (168 atoms): 3,180 s on 16 vCPUs (AMD EPYC)."]}